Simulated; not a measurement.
{"formula": "C10H13NO3", "space_group": "P-1", "property": "spin–orbit splittings at the band edges", "method": {"name": "r²SCAN with spin–orbit coupling", "program": "dft", "known_error": "In our tests on 11 semiconductors with no atom heavier than tellurium, r²SCAN's split-off energies were typically 5% under the measured ones (in Carrier and Wei, arXiv:cond-mat/0403409), while its gaps are usually too narrow, and its spin splittings have had only one test against measurement (Sakano et al., arXiv:1205.3005)."}, "notes": ["The bands, and so the gap, were made self-consistent with spin–orbit coupling, with no atom moved.", "The crystal has an inversion, which with time reversal keeps every level twofold, so no band's spins are split.", "Coordinates of k are in the reciprocal axes of the conventional cell.", "The remaining notes are on the crystal's structure and ground state.", "In a crystal of molecules, the gap in r²SCAN+rVV10 was typically 35 to 45% narrower than by G₀W₀ in our tests."], "values": {"r²SCAN_gap_without_the_coupling_eV": 2.59, "r²SCAN_gap_with_the_coupling_eV": 2.59, "valence_top_at": "zone-boundary point k = (0, 0, 0.5)", "conduction_bottom_at": "near k = (−0.5, 0.46, 0.3)", "valence_spin_splitting_meV": 0, "valence_spin_splitting_coefficient_α_eV_Å": 0, "conduction_spin_splitting_meV": 0, "conduction_spin_splitting_coefficient_α_eV_Å": 0}, "structure": {"cell": {"a": 6.517, "b": 8.689, "c": 8.918, "alpha": 107.02, "beta": 109.54, "gamma": 93.6}, "sites": [["C", "2i", 0.1199, 0.0282, 0.2033], ["C", "2i", 0.1549, 0.7634, 0.3552], ["C", "2i", 0.1708, 0.6417, 0.4263], ["C", "2i", 0.2092, 0.0599, 0.3889], ["C", "2i", 0.2215, 0.9299, 0.4569], ["C", "2i", 0.2551, 0.681, 0.6025], ["C", "2i", 0.2834, 0.2169, 0.5016], ["C", "2i", 0.305, 0.9655, 0.6347], ["C", "2i", 0.3222, 0.8415, 0.7068], ["C", "2i", 0.3639, 0.2487, 0.6753], ["H", "2i", 0.0491, 0.0413, 0.856], ["H", "2i", 0.0923, 0.7316, 0.219], ["H", "2i", 0.1177, 0.1433, 0.1776], ["H", "2i", 0.1153, 0.5154, 0.3441], ["H", "2i", 0.1213, 0.36, 0.0699], ["H", "2i", 0.2198, 0.9574, 0.1416], ["H", "2i", 0.2011, 0.543, 0.9813], ["H", "2i", 0.2914, 0.7151, 0.99], ["H", "2i", 0.2818, 0.32, 0.4567], ["H", "2i", 0.2666, 0.5856, 0.659], ["H", "2i", 0.319, 0.3036, 0.013], ["H", "2i", 0.3883, 0.8754, 0.8428], ["H", "2i", 0.4257, 0.3706, 0.7671], ["O", "2i", 0.1562, 0.6322, 0.9371], ["O", "2i", 0.2715, 0.3964, 0.0784], ["O", "2i", 0.4433, 0.1595, 0.9044], ["N", "2i", 0.3716, 0.1276, 0.7397]], "relaxed_in": "r²SCAN+rVV10", "starting_structure": "a measured one from the Crystallography Open Database"}, "ground_state": {"method": "r²SCAN+rVV10", "program": "dft", "energy_above_hull_meV_per_atom": 186, "magnetic_order": "none"}, "notes_on_the_results": {"notes": ["Without the coupling, neither edge is a threefold level that lies clear of the other bands, so no split-off energy is given.", "The remaining notes are on the crystal's structure and ground state.", "Its volume ends 6% smaller than in the measured structure from which it began. The calculation leaves out thermal and zero-point expansion."]}, "run_times": {"this_property": ["r²SCAN single point, 2 runs (54 atoms): 4 s (36 k-points) and 23 s (96 k-points) on 16 vCPUs.", "r²SCAN single point with band energies, 2 runs (54 atoms, 36 k-points): 13 s (bands at 30 k-points) and 19 s (bands at 69 k-points) on 16 vCPUs (Intel Xeon).", "r²SCAN+SOC single point with band energies (54 atoms, 36 k-points, with a search for the band edges over many further k-points): 25 s on 16 vCPUs (AMD EPYC).", "Together these used 22 vCPU-minutes."]}}